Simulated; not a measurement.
{"property": "capture of carriers at a defect's level", "host": "wurtzite AlN", "formula": "AlN", "space_group": "P6_3mc", "defect": "Ge on a site of Al next to Zr on a site of Al", "symbol": "Ge_Al–Zr_Al", "level": "(+1/0)", "method": "Every value is calculated by DFT, and not measured, in our plane-wave PAW DFT code. Each is under its method's name: the screened hybrid HSE06; DD-r²SCAN, which is r²SCAN with a share of 1/ε∞ = 0.236 of unscreened exact exchange; the middle-range hybrid HISS; or plain r²SCAN, whose gap is too narrow. The cell has 160 sites, on r²SCAN's lattice, with one mean-value k-point and smooth cutoffs centred on 480 eV (HSE06 and HISS) and 510 eV (DD-r²SCAN and r²SCAN). Each charge's start came from a search of many sites, shapes and spins in r²SCAN and HSE06, on an earlier build. HSE06 relaxed those starts. To find two states that a downhill path joins, one charge's structure is then given the other charge and relaxed. Each method relaxed both states at those spins, and followed each along the line through the minima, with closed shells kept unpolarised. Lower electronic states were searched for at both minima's structures, and not at the other points. The points take a looser SCF tolerance than the default, which moved a test's energy by under 0.2 meV. Where the carrier leaves its orbital on the defect, the difference of the two curves is extended as a straight line. Levels have Kumagai and Oba's correction (Phys. Rev. B 89, 195205), and count from that method's own band edges. The ions beyond the cell are added, as a second vibration that a point charge displaces, to the relaxation energies, Huang–Rhys factors, light, barriers and cross-sections. Cross-sections follow Alkauskas, Yan and Van de Walle (Phys. Rev. B 90, 075202), on each method's anharmonic curves. All take HSE06's electron–phonon coupling with the bands within 26 meV of the edge, uncorrected for the cell's charge, and a point charge's Sommerfeld factor at HSE06's harmonic mean mass. That analysis is by our own code. There is no spin–orbit coupling, dispersion term, vibrational entropy or narrowing of the gap by vibrations.", "lab_check": {"result": "This kind missed most of the marks that were set before it was compared with measurements. Only its levels passed. The figures are HSE06's, mostly for Si, Ge and GaN, and no gate oxide or silicon nitride was checked.", "levels": "Passed in HSE06 and DD-r²SCAN, and missed in the other two. 55 of 57 were found, and missed by 0.13 eV on average (10% of the gap), and by up to 0.67. DD-r²SCAN's missed by 0.13, HISS's by 0.18 and r²SCAN's by 0.28. Differences within a host missed by 0.14 eV, which is 90% of their mean size, though those over 0.2 eV had the right sign in 93% of pairs. The only three in oxides (Ga₂O₃ and ZnO) were all about 0.4 eV too shallow (34 to 71% of their depth). HSE06's gaps of GaN and AlN are 8% too narrow, and the other hybrids' 5 to 16% too wide. Oxides' gaps may be further off.", "relaxation_energies": "Missed. 20 were too large by 0.17 eV on average (53% of the measured mean), as an offset and not a factor, and the other hybrids' were larger still. In GaN about 0.07 eV of that comes from how the measured ones are defined. Changes within a host were good to 28%, and those over 0.1 eV had the right sign in 96% of pairs. Ten phonon energies were 37% too low, largely as they leave out the ions beyond the cell.", "light": "Missed. All 16 energies were too low, by 0.45 eV on average (17%; DD-r²SCAN's missed by 12% and HISS's by 11%) and by up to 1.3 in ZnO, though changes over 0.2 eV within a host all had the right sign. Ten widths in GaN were within 11% on average, but their order was unreliable.", "cross_sections": "Missed badly. 30 of 44 got a value. The 16 that release under three times their relaxation energy were off by a median factor of 10, and by up to 10⁵. The other 14 were off by a median factor of about 6,000, and by up to 10¹⁰ or more, nearly all too low, as were all 7 at attractive centres.", "barriers": "Missed. The cross-sections' own had a value for only 11, which missed by 0.02 eV on average, or as much as their size. Of the 16 classical barriers on the curves, 8 were under 0.1 eV, and the rest were 0.12 to 2.3 eV. So a high barrier or a small cross-section here doesn't show that the real capture is slow."}, "known_error": "A random sample, of 69 levels of 25 defects, was repeated in HSE06 in a cell about twice as large, at one k-point. In gaps over 2 eV the levels moved by 0.3% of the gap on average, the relaxation energies by 1.5% of their mean and the barriers by 5% of theirs. In narrower gaps those were 1.3%, 7% and 27%, the last mostly in a few cases. Cross-sections typically moved under twofold, but at worst by over 10⁵ (in Ge). By the later, fuller set of those repeats, about one in nine distances between the minima, and one in seven Huang–Rhys factors, moved by 10% or more. Searching 26 crossings in all coordinates changed their barriers by about 20% of their mean, and lowered 5 by over 0.1 eV. In a small cell, VASP's HSE06 repeated 172 sums of the two relaxation energies to 0.3% of their mean in the wider gaps, and to 0.5% in the narrower. In one more it ended in another electronic state, and was 55% higher. A barrier that rests on an extended curve is rough. Searching 61 defects again, with three times the random moves, found a lower state at 7 of their 183 stable charges (4%).", "definitions": "Q is the mass-weighted distance along the straight line from the higher charge's minimum (x = 0) to the lower's (x = 1). A charge's relaxation energy is its energy at the other's structure above its own minimum. Its phonon energy is from the cell's curvature along Q about that minimum, and its Huang–Rhys factor counts the phonons in its relaxation. A barrier on the curves is the least classical energy at which the two states meet, with the carrier at its band's edge. Tunnelling or a crossing off the line can make a real activation energy far lower, and a repulsive centre's field adds to it. Marcus's is (released − λ)²/4λ, for the mean relaxation energy λ, where the two are within twofold. A capture is inverted if it releases more than the final charge's relaxation energy. Light's energies are vertical ones, between the level and that band's edge. They're given where they lie in the gap and both charges keep the carrier on the defect, and don't show that it glows. A width is at half height, for a Gaussian. It takes one vibration along the line for all those in the cell, and so is narrower than they would give wherever soft and stiff ones both take part. A cross-section is for direct capture by many phonons alone, into one final structure, and is the coefficient over √(3kT/m), with the density-of-states mass. It leaves out capture through excited or hydrogen-like states, other vibrations, Auger capture and light, so a real one can be far larger. The carrier is taken to be in its band, though many oxides trap holes by themselves. A host's atom between the sites, with an empty site beside it, has sometimes just swung aside by about 1 Å, with its bonds whole. A small v is a vacancy.", "notes_with_values_in_HSE06_unless_they_name_another_method": ["Some of these results are doubtful; see the notes after them."], "band_gap_eV": {"HSE06": 5.59, "DD-r²SCAN": 6.65, "HISS": 6.62, "r²SCAN": 4.91}, "level_above_valence_band_eV": {"HSE06": 3.72, "DD-r²SCAN": 4.28, "HISS": 4.34, "r²SCAN": 3.05}, "distance_between_the_minima_u½Å": {"HSE06": 5.72, "DD-r²SCAN": 5.74, "HISS": 5.78, "r²SCAN": 5.66}, "longest_move_of_an_atom_Å": {"HSE06": 1.0, "DD-r²SCAN": 1.02, "HISS": 1.02, "r²SCAN": 1.01}, "part_of_each_relaxation_energy_from_ions_beyond_the_cell_eV": 0.2, "states": [{"charge": 1, "net_spin_μB": 1, "structure_in_HSE06": "One Ge lies on a 4-fold site of Al, with 4 N at 1.85 to 1.90 Å. One Zr lies on a 4-fold site of Al, with 5 N at 2.06 to 2.80 Å. Those two atoms are 3.06 Å apart.", "relaxation_energy_eV": {"HSE06": 1.85, "DD-r²SCAN": 1.93, "HISS": 2.12, "r²SCAN": 1.64}, "phonon_energy_meV": {"r²SCAN": 60}, "Huang_Rhys_factor": {"r²SCAN": 26.0}}, {"charge": 0, "net_spin_μB": 0, "structure_in_HSE06": "One Ge lies on a 4-fold site of Al, with 3 N at 1.95 to 1.97 Å. One Zr lies on a 4-fold site of Al, with 4 N at 2.00 to 2.13 Å. Those two atoms are 2.79 Å apart. Of the host's other atoms, these have drawn together: Al–N from 3.08 to 2.00 Å.", "relaxation_energy_eV": {"HSE06": 1.94, "DD-r²SCAN": 2.12, "HISS": 2.07, "r²SCAN": 2.0}, "phonon_energy_meV": {"r²SCAN": 52}, "Huang_Rhys_factor": {"r²SCAN": 37.0}}], "electron_capture": {"reaction": "Ge_Al–Zr_Al(+1) + e⁻ → Ge_Al–Zr_Al(0)", "centre": "attractive", "energy_released_eV": {"HSE06": 1.88, "DD-r²SCAN": 2.37, "HISS": 2.28, "r²SCAN": 1.85}, "barrier_on_the_curves_eV": {"r²SCAN": 0.03}, "Marcus's_barrier_eV": {"HSE06": 0.0, "DD-r²SCAN": 0.01, "HISS": 0.0, "r²SCAN": 0.0}, "emitted_light_eV": {"DD-r²SCAN": 0.25, "HISS": 0.21}, "absorbed_light_that_frees_the_carrier_eV": {"HSE06": 3.72, "DD-r²SCAN": 4.3, "HISS": 4.4, "r²SCAN": 3.49}}, "hole_capture": {"reaction": "Ge_Al–Zr_Al(0) + h⁺ → Ge_Al–Zr_Al(+1)", "centre": "neutral", "energy_released_eV": {"HSE06": 3.72, "DD-r²SCAN": 4.28, "HISS": 4.34, "r²SCAN": 3.05}, "barrier_on_the_curves_eV": {"r²SCAN": "not found, as too few points count"}, "Marcus's_barrier_eV": {"HSE06": 0.44, "DD-r²SCAN": 0.63, "HISS": 0.6, "r²SCAN": 0.21}, "emitted_light_eV": {"HSE06": 1.87, "DD-r²SCAN": 2.35, "HISS": 2.22, "r²SCAN": 1.41}, "absorbed_light_that_frees_the_carrier_eV": {"DD-r²SCAN": 6.4, "HISS": 6.4}}, "agreement_between_methods": {"the_level_lies": {"in the gap's upper half": "HSE06, DD-r²SCAN, HISS and r²SCAN"}, "the_electron's_capture_is": {"not inverted": "HSE06 and r²SCAN", "inverted": "DD-r²SCAN and HISS"}, "the_hole's_capture_is": {"inverted": "HSE06, DD-r²SCAN, HISS and r²SCAN"}}, "atoms_in_HSE06": {"orbital_that_takes_the_carrier": "By Löwdin's projections at x = 0.89 and one k-point, which can make like atoms differ, it has 31% on Ge1 (mostly p), 22% on N1 (mostly p), 12% on N4 (mostly p) and 6% on Zr1 (mostly d), and 2% on the half of the atoms that is furthest from the defect.", "bonds_and_near_distances_that_change_most_Å_from_+1_to_0": ["Al2–N1 3.195 → 2.002", "N1–Ge1 1.848 → 2.810", "N4–Zr1 2.804 → 3.119", "N1–Zr1 2.151 → 1.996", "Al1–N4 2.007 → 1.861", "Al2–N9 1.898 → 2.024"], "columns": "atom | place at x = 0, in Å from the defect's middle | move to x = 1, in Å | moments at x = 0 and 1, in μB | Bader charges likewise", "nearest_atoms": ["Ge1 | 0.85 0.49 -1.18 | -0.19 -0.11 0.07 | 0.03 0.00 | 2.10 1.10", "Zr1 | -0.85 -0.49 1.18 | 0.18 0.10 0.05 | 0.60 0.00 | 1.99 2.31", "N1 | 0.96 0.56 0.67 | 0.06 0.03 1.00 | 0.03 0.00 | -2.10 -2.24", "N2 | 2.34 -0.45 -1.76 | -0.04 0.01 -0.02 | 0.01 0.00 | -2.21 -2.24", "N3 | 0.78 2.25 -1.76 | -0.01 -0.04 -0.02 | 0.01 0.00 | -2.21 -2.24", "N4 | -0.75 -0.43 -1.63 | -0.16 -0.09 -0.26 | 0.01 0.00 | -2.21 -2.27", "N5 | -2.53 0.59 0.70 | 0.09 -0.06 -0.01 | 0.02 0.00 | -2.31 -2.29", "N6 | -0.75 -2.49 0.70 | -0.01 0.11 -0.01 | 0.02 0.00 | -2.32 -2.29", "N7 | -0.81 -0.46 3.36 | -0.02 -0.01 -0.02 | 0.04 0.00 | -2.36 -2.30", "Al1 | -0.78 -0.45 -3.63 | -0.03 -0.02 -0.11 | 0.00 0.00 | 2.48 2.49", "Al2 | 0.76 0.44 3.85 | 0.09 0.05 -0.19 | 0.02 0.00 | 2.48 2.50", "N8 | 2.32 -0.45 3.25 | 0.16 -0.09 0.17 | 0.00 0.00 | -2.48 -2.47", "N9 | 0.78 0.45 5.75 | 0.01 0.00 -0.07 | 0.00 0.00 | -2.48 -2.47"]}, "host_crystal": {"primitive_cell_Å": ["3.1071 0.0000 0.0000", "-1.5536 2.6908 0.0000", "0.0000 0.0000 4.9789"], "supercell_matrix": [[-4, 0, 0], [1, -2, 2], [2, 5, 0]], "nearest_image_Å": 12.4, "means_over_directions_in_r²SCAN": {"optical_permittivity": 4.24, "static_permittivity": 8.23, "mean_longitudinal_optical_phonon_meV": 113}, "masses_of_one_band_and_valley_in_HSE06": {"electron": {"density_of_states": 0.3, "harmonic_mean": 0.3}, "hole": {"density_of_states": 1.6, "harmonic_mean": 0.64}}}, "notes_on_the_results": {"notes_with_values_in_HSE06_unless_they_name_another_method": ["This Ge_Al–Zr_Al(+1) lies 0.16 eV above the lowest that was found at that charge, and so is metastable. The level between the two charges' lowest states is at 3.87 eV from the valence band's edge.", "Ge_Al–Zr_Al(+1) is never the lowest charge (a negative U), by at least 0.03 eV: +2 and 0 are equal at 3.89 eV from the valence band's edge.", "At the other charge's structure Ge_Al–Zr_Al(0) has a lower electronic state than the one whose values are given: by 0.20 eV in HSE06 (net spin 2 μB), 0.33 eV in DD-r²SCAN (net spin 2 μB), 0.30 eV in HISS (net spin 2 μB) and 0.19 eV in r²SCAN (net spin 2 μB).", "In HSE06, DD-r²SCAN and HISS the two states didn't keep one localised orbital and their own minima along the line, so there are no curves.", "In r²SCAN the carrier changes its orbital on the defect between the minima. The curves keep to one orbital, so barriers beyond that change are less sure.", "In r²SCAN a curve has a hump between the minima, so the straight line is a poor path, and its barriers, phonon energies and cross-sections may be far off."]}, "run_times": ["HSE06 relaxation and search for lower electronic states in our DFT code, 4 runs (160 atoms): 17 to 237 s each on one H100.", "HSE06 in our DFT code: both charges' relaxations, the points of both curves, and the searches for lower electronic states (160 atoms): 194 s on one H100.", "HSE06 relaxation of the perfect supercell, and band edges in the primitive cell, in our DFT code (160 atoms): 16 s on one H200.", "HSE06 electron–phonon couplings with the band edges in our DFT code (160 atoms): 36 s on one H100.", "DD-r²SCAN in our DFT code: both charges' relaxations, the points of both curves, and the searches for lower electronic states (160 atoms): 243 s on one H100.", "DD-r²SCAN relaxation of the perfect supercell, and band edges in the primitive cell, in our DFT code (160 atoms): 17 s on one H200.", "HISS in our DFT code: both charges' relaxations, the points of both curves, and the searches for lower electronic states (160 atoms): 291 s on one H100.", "HISS relaxation of the perfect supercell, and band edges in the primitive cell, in our DFT code (160 atoms): 34 s on one H200.", "r²SCAN in our DFT code: both charges' relaxations, the points of both curves, and the searches for lower electronic states (160 atoms): 676 s on 32 vCPUs (Intel Xeon 6975P-C).", "r²SCAN relaxation of the perfect supercell, and band edges in the primitive cell, in our DFT code (160 atoms): 12 s on one H200."]}